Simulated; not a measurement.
{"formula": "Nb2CoPt5", "space_group": "Amm2", "property": "magnetocrystalline anisotropy and orbital moments", "method": {"name": "r²SCAN with spin–orbit coupling, in the projected form, by second variation, summed by tetrahedra", "program": "dft", "known_error": "On 20 ferromagnetic metals in our tests, given their measured structures and orders, it had the measured easy direction for 16 and the anisotropy constant within a factor of two for 10, but another order can reverse its sign. r²SCAN has no unique form for spins that can tilt. On 60 random magnets with small cells, in the DFT code but with smearing, older PAW data and coarser k-meshes, the spin–orbit part in its multicollinear form, which we trust less, differed from the projected form's by a median of 21%, and had the other sign for 6. In the projected form, second variation came within 10% of self-consistent runs for 56 of the 58 of those that had both."}, "notes": ["In the calculated order, spins are opposed in all of the Co–Co pairs at 4.59 Å and in none at 5.53 Å. The real crystal's pattern can be another.", "With so heavy an element, second variation can be a third off a self-consistent result.", "The anisotropy is for 0 K, and includes the dipolar energy. We haven't tested the orbital moments against measurements.", "An element's sites are numbered as they come in the structure.", "The remaining notes are on the crystal's structure and ground state.", "r²SCAN puts the magnetic metals Cr, Fe and Co too low in energy beside many of their compounds, so one that has been made can seem unstable, most of all where that element is among its competing phases.", "r²SCAN can give a metal moments that are too large, or that the real one lacks, and can choose the wrong order."], "structure": {"cell": {"a": 4.586, "b": 5.526, "c": 9.615}, "sites": [["Nb", "2a", 0, 0, 0], ["Nb", "2b", 0.5, 0, 0.3341], ["Co", "2a", 0, 0, 0.5076], ["Pt", "2b", 0.5, 0, 0.8357], ["Pt", "4d", 0, 0.2437, 0.2542], ["Pt", "4e", 0.5, 0.2438, 0.5791]], "relaxed_in": "r²SCAN", "starting_structure": "a calculated one from the Open Quantum Materials Database"}, "values": {"anisotropy_constant_MJ_per_m3": 2.26, "anisotropy_energy_meV_per_magnetic_atom": 1.7, "easy_axis": "a", "hard_axis": "c", "direction_is_clear_of_the_k_point_error": true, "orbital_moments_μB": {"spins along a": {"Nb1": 0.011, "Co": 0.068, "Pt2": 0.012}, "spins along b": {"Nb1": 0.03, "Co": 0.037, "Pt2": 0.007}}}, "ground_state": {"method": "r²SCAN", "program": "dft", "energy_above_hull_meV_per_atom": 33, "magnetic_order": "antiferromagnetic"}, "notes_on_the_results": {"notes": ["Spin–orbit coupling is added to the collinear state by second variation. In r²SCAN the spin moments within atomic spheres are Nb1 ±0.10, Co ±1.91, Pt2 ±0.04 μB.", "The easiest direction is a. Spins along b cost 1.72 meV per magnetic atom more, and along c, the hardest, 2.27. The barrier between the first two is K = 2.26 MJ/m³, to within about 0.10 from the k-points and how they are summed.", "In meV per magnetic atom, the energy along b less that along a is made of +1.69 from spin–orbit coupling in second variation with smearing, +0.03 from removing the smearing and +0.00 from the dipolar fields between the atoms (without a sample's shape). Half the change in each element's spin–orbit energy is Nb −0.13, Co +0.47, Pt +1.47. That splits what two elements cause together equally between them, and would add up to the first part if second order were exact.", "Orbital moments are means over a site's atoms, projected on orthogonalised (Löwdin) atomic orbitals, in second variation, and positive where parallel to the atom's spin.", "The dipolar part is summed over the spin density of the run without spin–orbit coupling. It leaves out each atom's field on itself, taking an atom to be all the points that lie nearest to it.", "In its projected form, r²SCAN sees the spin density only along the direction that is being tested, so a tilt of the spins away from that direction has no exchange field.", "The finest k-mesh has 1,536 points. The directions' energies are summed on it by tetrahedra, which have no smearing but converge more slowly with the k-mesh. The density, the spin and orbital moments and the elements' shares have a Gaussian smearing of 0.1 eV. The PAW data and the cutoff, of 627 eV, are the defaults of the DFT code."]}, "run_times": {"this_property": ["r²SCAN single point (16 atoms, 192 k-points, spin-polarised): 68 s on 8 vCPUs (Intel Xeon).", "NumPy and SciPy, dipolar sum over the spin density: 8 s on 8 vCPUs (Intel Xeon).", "r²SCAN single point with force-theorem magnetic anisotropy, continued from the converged state (16 atoms, 192 k-points, 1,536-point k-mesh for the non-self-consistent bands, spin-polarised): 10 min on 8 vCPUs (Intel Xeon).", "Together these used 93 vCPU-minutes."]}}